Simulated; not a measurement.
{"film": "amorphous InGaZnO₄ of low density (4.75 g/cm³)", "defect": "an oxygen vacancy", "method": "Plane-wave PAW DFT in VASP 6.6.1, with the potentials In_d, Ga_d_GW, Zn, O and H, at 450 eV, in a periodic amorphous cell of about 72 metal atoms, made self-consistent at the one k-point (¼, ¼, ¼). Each run begins with a rough one in PBEsol, which in a charged cell gives a BRMIX warning, as it starts from neutral atoms. Every run is a single point at a structure that r²SCAN relaxed in our DFT code, in a cell that a learned potential had quenched. A defect's structure is a minimum from a search about one site. It needn't be the lowest there, nor its charge the stable one. The cell has one defect for about 100 O, and a uniform background cancels any charge. Its O are matched to the perfect film's by the least movement, which also names any vacant site, and a distance from the defect is from the nearest of that site and its H. r²SCAN and LAK are meta-GGAs, and HSE06 is a screened hybrid. A shift is a core electron's binding energy, as XPS sees it, less its element's mean in the perfect cell. An initial-state shift has no hole, and is that of the depth of r²SCAN's 1s level, for the metals too. A shift with the hole comes from the cost in total energy of taking an electron from one atom's O 1s, In 3d, Ga 2p or Zn 2p shell and out of the cell, while the valence electrons relax, without spin, and the atoms and the other core electrons are held. That cost less the 1s level's depth is set against its mean over eight O, or two atoms of that metal, drawn at random from the perfect cell, and the difference is added to the initial-state shift. A defect's cell is aligned with the perfect one on the levels of the half of the atoms that lie furthest from the defect. The atoms described are any hydroxyl's O, the nearest metal to any H on metal and, where electrons are trapped, the nearby metal or pair of metals whose spheres gain most s electrons in r²SCAN. Beside an H, those must also match the metals that hold the electrons in our DFT code. If that leaves no O or no metal, the most changed one is added, which is that within 4 Å whose 1s level the defect moves most, up or down. In, Ga and Zn count as bonded to O within 2.65, 2.35 and 2.5 Å, and to H within 2.45, 2.2 and 2.25, and H to O within 1.3.", "film's_making": "The film is modelled by 8 cubic, periodic and stoichiometric cells of 168 atoms, with no surface and no hydrogen of their own. A learned potential cooled each from a melt, at 10 K/ps from 1,900 to 700 K, in a swollen box that it then released, which left it less dense, with wider voids. r²SCAN relaxed the cells to zero pressure, though a cube keeps a shear stress of about 1 GPa, and aged them: it put a vacancy (neutral, and +2) or a proton at each O, or a hydride beside each metal atom, relaxed, undid that and relaxed again, and kept any form that was over 0.04 eV lower with no O–O or metal–metal bond. A wider search can still find lower ones. A sputtered or ALD film isn't made so, and its structure may differ.", "known_errors": "An initial-state shift can have the wrong sign beside a defect: in our first 450 or so defects, r²SCAN's hole added 0.4 to 1.0 eV at a hydroxyl, and took 0.3 to 1.0 eV from a metal with trapped electrons, 0.2 ± 0.1 from a hydride's metal and 0.1 ± 0.2 from an O beside a vacancy. Beside a charged defect that was alone, with no free carriers, the shifts would be roughly 0.2 eV higher for each positive charge and lower for each negative one, which can be 100% of them, and that isn't added. The few drawn atoms leave the zero of the shifts with a hole unsure by about 0.04 eV, or 8% of a shift of 0.5 eV. In five defects' cells, a cutoff of 600 eV or four k-points moved r²SCAN's shifts by at most 0.01 eV, or 2% of their mean size. Between gases, such shifts were within about 5% of those of PySCF with all electrons, though each metal had only two or three gases. No larger cell was tried, and no second code has repeated a film.", "lab_check": "Against hydroxyls' measured O 1s shifts in eight crystalline hydroxides and oxyhydroxides, r²SCAN's were 14% (0.16 eV) off on average, mostly too small, which passes our bar of 25%. LAK's and HSE06's were 12% off. In amorphous InGaZnO₄, ZnGa₂O₄ and ZnAl₂O₄, seven separations of O 1s from a metal's line, less the same in that metal's own oxide, were 92% (0.23 eV) off in r²SCAN, which misses that bar, though the sources themselves scatter by 0.1 to 0.3 eV. The shifts of metal–metal bonds in GaSe and InSe had the right sign and were 33% too small, but are too few for a test. No shift at a vacancy or a hydride was checked.", "series": "XPS shifts: oxygen vacancies in amorphous InGaZnO₄ of low density (4.75 g/cm³)", "cell": {"name": "cell 1, site 143", "atoms_with_no_defect": "In24 Ga24 Zn24 O96", "side_Å": 13.92, "film's_density_g/cm³": 4.75}, "charge": "+2", "metals_about_the_vacant_site_in_the_perfect_film": "In3", "atoms_within_4_Å_of_the_defect_or_described_below,_by_their_numbers_in_this_cell,_xyz_in_Å": "the vacant site: 0.00 0.00 0.00; O 161: -1.94 -0.48 1.30; In 22: -1.19 1.35 1.63; O 98: -1.63 -0.77 -1.85; In 14: -0.32 0.89 -2.44; O 132: 1.21 2.03 -1.54; In 19: -2.09 -1.98 -0.13; Zn 62: 2.67 1.46 -0.48; O 82: -2.10 2.54 0.20; O 124: 0.33 2.79 1.92; O 72: -0.85 -3.35 -1.11; O 137: 0.39 -0.70 -3.56; O 123: 3.05 1.53 1.38; O 101: 3.17 -1.78 -1.42; O 121: -1.60 2.52 -2.60; In 7: -0.61 -2.48 -3.04", "about_this_form": ["A wider search in r²SCAN has since found a lower form at this site and charge."], "atoms": [{"line": "O 1s of atom 161", "is": "the most changed O within 4 Å", "neighbours_(and_how_many_O_each_metal_has)": "Zn at 1.92 Å (4 O), In at 2.00 Å (4 O), In at 2.08 Å (5 O)", "from_the_defect_Å": 2.39, "in_the_perfect_film": "Zn at 1.84 Å (4 O), In at 2.04 Å (5 O), In at 2.05 Å (5 O)", "moved_from_there_Å": 0.4, "initial-state_shift_in_r²SCAN_eV": 0.52, "of_which_the_change_from_the_perfect_film_eV": 1.03, "shift_with_the_hole_eV": {"r²SCAN": 0.44, "LAK": 0.44, "HSE06": 0.48}}, {"line": "In 3d of atom 14", "is": "the most changed metal within 4 Å", "neighbours": "O at 2.07, 2.07, 2.11 and 2.20 Å; nearest metal Ga at 3.21 Å", "from_the_defect_Å": 2.62, "in_the_perfect_film": "O at 2.10, 2.11, 2.11, 2.12 and 2.52 Å; nearest metal Ga at 3.20 Å", "moved_from_there_Å": 0.53, "initial-state_shift_in_r²SCAN_eV": 0.87, "of_which_the_change_from_the_perfect_film_eV": 0.89, "shift_with_the_hole_eV": {"r²SCAN": 0.73, "LAK": 0.73, "HSE06": 0.82}}], "other_atoms_within_4_Å": {"columns": "the atom (and its neighbours), its distance from the defect in Å, its initial-state shift in r²SCAN, and the change in that from the perfect film, in eV", "rows": ["In 22 (4 O, was 5 O) 2.43 0.57 0.83", "O 98 (In4) 2.59 0.39 0.28", "O 132 (InZn2) 2.81 0.42 0.66", "In 19 (5 O) 2.88 0.40 0.38", "Zn 62 (3 O) 3.08 0.91 0.34", "O 82 (In2Ga) 3.30 0.48 0.41", "O 124 (InGaZn, was In2GaZn) 3.40 0.80 0.24", "O 72 (In2Ga) 3.63 -0.06 -0.05", "O 137 (In3) 3.65 0.24 0.31", "O 123 (InGaZn) 3.69 0.41 0.07", "O 101 (In2Ga) 3.90 -0.07 0.03", "O 121 (InGaZn) 3.95 0.24 0.32", "In 7 (6 O, was 5 O) 3.97 -0.10 -0.02"]}, "initial-state_shifts_in_r²SCAN_of_the_cell's_95_O": {"mean_change_from_the_perfect_film_of_the_10_within_4_Å_eV": 0.33, "greatest_eV": {"here": 1.15, "at_the_same_sites_in_the_perfect_film": 1.22}, "number_over_+0.8_eV": {"here": 5, "at_the_same_sites_in_the_perfect_film": 2}}, "rough_addition_to_the_shifts_beside_the_defect_if_it_were_alone,_with_no_background_or_free_carriers,_as_a_point_charge_in_the_film's_calculated_static_permittivity_eV": 0.6, "mean_seconds_for_one_hole_on_16_vCPUs,_with_the_last_two_starting_from_r²SCAN's_orbitals": {"the start in PBEsol": 352, "r²SCAN": 506, "LAK": 558, "HSE06": 2966}, "run_times": ["r²SCAN ground state, with core levels and field gradients, in VASP, 2 runs (167 to 168 atoms): 588 to 685 s each on 16 vCPUs (AMD EPYC, Intel Xeon).", "single points with a core hole in r²SCAN, then LAK, then HSE06, in VASP, 2 runs (167 atoms): 4,152 to 4,618 s each on 16 vCPUs (AMD EPYC, Intel Xeon).", "LAK ground state, with core levels and field gradients, in VASP (167 atoms): 1,004 s on 16 vCPUs (AMD EPYC).", "HSE06 ground state, with core levels and field gradients, in VASP (167 atoms): 3,460 s on 16 vCPUs (Intel Xeon)."]}